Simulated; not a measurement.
{"material": "amorphous Al₆₄Na₂₆Si₁₀ oxide", "nominal_atomic_percent": {"Al": 27.95, "Na": 11.35, "O": 56.33, "Si": 4.37}, "how_its_cells_were_made": "The learned potential PET-MAD-S 1.6 cooled 6 melts of about 99 atoms (starting temperature 3300 to 3900 K) at 73 to 86 K/ps, with its pressure corrected to DFT's, to 45% of their starting temperature, and then to 300 K in a few ps. VASP, in r²SCAN+rVV10 without spin, then relaxed each glass's atoms and volume at 0 K. Springs kept the hot anions from pairing. So fast a quench leaves more disorder than a real glass has, and the composition may really crystallise or unmix.", "cell": "Number 1 of 6. One cell's values scatter about the glass's.", "atoms_in_the_cell": {"Al": 27, "Na": 11, "O": 54, "Si": 4}, "structure": {"method": "A learned potential's quench, last relaxed in r²SCAN+rVV10 by our DFT code.", "cubic_cell_side_angstrom": 10.519, "positions_angstrom": {"Al": [[7.38, 4.55, 9.74], [1.77, 1.57, 1.35], [4.87, 3.62, 1.21], [3.38, 5.76, 5.91], [9.31, 5.57, 1.85], [10.21, 9.81, 3.64], [4.57, 10.08, 9.8], [0.82, 4.83, 4.31], [8.97, 0.91, 1.72], [9.97, 9.53, 7.69], [7.19, 7.5, 2.46], [6.69, 9.71, 1.44], [7.05, 10.15, 4.63], [2.24, 4.32, 1.58], [1.15, 7.2, 2.32], [1.27, 3.24, 6.41], [6.23, 5.41, 7.04], [1.62, 4.58, 8.82], [3.82, 6.49, 2.78], [1.77, 10.21, 9.35], [3.33, 9.16, 1.53], [6.8, 2.43, 3.35], [10.46, 2.61, 3.1], [3.18, 2.32, 9.63], [2.43, 8.55, 4.5], [0.84, 6.79, 6.6], [9.72, 1.26, 5.38]], "Na": [[1.33, 7.25, 9.97], [8.76, 7.39, 5.26], [3.96, 1.11, 3.54], [8.64, 4.41, 5.05], [6.44, 1.89, 10.13], [4.21, 8.47, 7.01], [4.36, 5.54, 9.39], [10.02, 3.07, 9.94], [4.52, 2.35, 7.08], [9.4, 8.67, 0.34], [7.28, 7.78, 9.22]], "O": [[6.39, 9.47, 6.13], [0.52, 3.57, 7.92], [1.72, 2.94, 2.64], [6.26, 1.14, 4.4], [10.45, 1.81, 1.37], [6.77, 6.1, 5.48], [5.64, 2.37, 2.07], [8.56, 2.18, 6.3], [2.51, 10.14, 7.76], [1.43, 4.69, 0.06], [5.71, 9.37, 8.64], [0.25, 0.38, 6.67], [8.26, 9.65, 8.04], [0.86, 8.43, 3.63], [6.4, 3.65, 6.83], [2.4, 1.89, 6.36], [4.45, 1.21, 9.34], [10.33, 8.15, 6.77], [6.59, 1.17, 7.67], [2.55, 10.11, 5.2], [0.13, 3.09, 5.02], [2.44, 7.29, 5.75], [7.06, 5.78, 8.51], [10.39, 6.86, 1.26], [2.66, 7.48, 1.4], [1.88, 5.74, 3.08], [7.58, 0.52, 0.79], [1.74, 1.32, 10.0], [3.91, 5.02, 1.73], [5.8, 4.09, 10.36], [6.63, 4.11, 3.87], [8.41, 6.49, 3.07], [3.15, 3.7, 8.6], [8.85, 10.14, 4.88], [3.03, 9.28, 10.14], [3.71, 8.27, 3.36], [2.18, 4.52, 5.6], [0.26, 0.92, 3.95], [3.28, 2.81, 0.8], [1.6, 6.15, 8.05], [9.47, 9.82, 2.13], [4.57, 5.96, 7.15], [6.83, 9.14, 3.17], [0.23, 9.45, 9.26], [7.97, 3.08, 8.85], [8.53, 4.84, 0.48], [10.14, 4.41, 2.94], [4.34, 5.59, 4.43], [10.46, 5.88, 5.4], [5.78, 6.52, 2.83], [4.99, 9.75, 1.0], [8.55, 2.08, 3.06], [7.24, 8.14, 0.85], [2.46, 0.09, 1.99]], "Si": [[6.77, 10.07, 7.59], [7.46, 2.55, 7.39], [5.99, 5.54, 4.16], [1.93, 0.36, 6.46]]}}, "density": {"method": "The volume that VASP's r²SCAN+rVV10 gave after the learned potential's quench.", "known_error": "It was 4% from the measured density (root mean square) in 45 oxide glasses and dense films.", "g_per_cm3": 2.79}, "thermal_conductivity": {"method": "Calculated by the harmonic theory of Allen and Feldman, in r²SCAN+rVV10 without spin, by our plane-wave PAW DFT code. That relaxed the cell's atoms again at its volume, to 0.003 eV/Å, and found its force constants by perturbation theory, at 500 eV and Γ. They were interpolated to 4×4×4 wavevectors, with the long-ranged forces of the Born charges. A mode's diffusivity sums its couplings to the others by the heat flux, and we gave that sum's delta function a Gaussian's standard deviation of 1.4 meV, which is four spacings of the lower half of the modes. The modes have Bose–Einstein statistics, and the structure is frozen at every temperature. Anharmonicity, the long free paths of sound waves, any electrons' heat and a film's interfaces are left out.", "known_error": "It usually reads low, and it failed its check on films. For about 55 bulk oxide glasses at room temperature, it gave a median 0.8 of the measured value, and 0.65 to 1.1 for eight in ten. About a quarter of those were measured as diffusivities, which we multiplied by our own heat capacities. For 19 oxide and nitride films the median was 0.8 too, but that range was 0.5 to 1.6, and it predicted the changes between one laboratory's films no better than assuming none. In–Zn and In–Ga–Zn oxides read 0.45 to 0.75, and no oxide of Hf or Zr could be checked. Other temperatures are nearly unchecked, and the cold values can be much lower still, as Si₃N₄'s was at 100 K.", "at_300_k_w_per_m_k": 1.11, "along_x_y_and_z_at_300_k_w_per_m_k": [1.08, 1.17, 1.08], "by_temperature_w_per_m_k": {"100 K": 0.497, "150 K": 0.735, "200 K": 0.904, "250 K": 1.02, "300 K": 1.11, "400 K": 1.22, "500 K": 1.29, "600 K": 1.33}}, "dielectric_response": {"method": "Perturbation theory in r²SCAN+rVV10 by our DFT code, on a shifted 2×2×2 mesh, with the ions' part from the harmonic modes at Γ. One soft mode can dominate that part in a cell.", "known_error": "These weren't themselves checked against measurements. In 356 oxide cells both constants were a median 2% above those of a method in VASP, whose static constant erred by about 25% against measured oxides. That one was 1.6 to 1.8 times too high for five of nine films with much La or Zr, and only 0.4 to 0.6 of the four highest measured constants, those of Nb₂O₅, SrTa₂O₆, LaLuO₃ and a bismuth borate.", "electronic_dielectric_constant": 2.54, "static_dielectric_constant": 7.18, "mean_born_charges_e": {"Al": 2.58, "Na": 1.08, "O": -1.74, "Si": 3.07}}, "run_times": ["r²SCAN+rVV10 relaxation, perturbation theory with a field and Allen–Feldman sums in our DFT code (96 atoms): 363 s on 16 vCPUs (AMD EPYC)."]}